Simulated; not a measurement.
{"subject": "A step of wet etching: the Ge–O bond of Ge(GeH₃)₃–OH, attacked in water by HCl, with 3 further water molecules", "context": "The cluster is a free molecule that stands for one site of germanium, with no lattice to hold it. The etchant is met in hydrochloric acid and the SC-2 clean. Clusters and etchants are crossed systematically, so this needn't be a workable etch, and one step's rate isn't a film's etch rate.", "cluster_smiles": "[GeH3][Ge:1]([GeH3])([GeH3])[OH:2]", "etchant_smiles": "[ClH:3]", "numbered_atoms": "1 is the centre, 2 leaves it, and 3 or an atom like it attacks. Protons on N, O, S and halogens are free to move, so the names are of the starting forms.", "total_charge": 0, "method": {"search": "A learned potential (OrbMol-v2), with a correction for the solvent that we fitted to DFT, searched at random for the complexes, intermediates and saddles, with protons passing directly or by way of the other molecules. It kept only paths on which the named etchant breaks the named bond, though a water may bind the centre too, and which leave the cluster's other bonds whole. So an attack by another of the molecules, on another bond or on a capping group may be faster. Most of that search ran on a quicker network that we taught to copy the potential, which then refined the lowest. All structures are closed shells, so no path by way of radicals, or of the solid's own electrons and holes, was searched.", "structures_and_vibrations": "B3LYP-D4 in PySCF, in a C-PCM continuum of water with SMD's radii (but at least 2 Å for metals), then converged the lowest candidates, followed each saddle downhill to both its ends by relaxations in short steps, and gave the vibrations, by differences of its forces. Its basis is def2-SVP on H to F, and def2-TZVP on heavier atoms without the main groups' f functions, with diffuse functions on N, chalcogens and halogens. Every structure, vibration and energy here is from DFT or beyond. ", "energies": "Final energies are single points by PySCF, in the def2-TZVPD basis with density fitting, in SMD's continuum of water at 25 °C, with SMD18's radii for Br and I and at least 2 Å for each metal. Elements past Kr have def2's scalar-relativistic core potentials, and there is no other relativity, no spin–orbit coupling and no counterpoise correction. The second continuum is C-PCM, with 1.2 times the van der Waals radii (1.32 Å for H, and at least 2.4 Å for metals) and no surface tensions. The values in a vacuum are on the same structures. There most ions with two or more negative charges don't bind their last electrons, which only the basis holds in. CCSD(T) is a composite estimate of its basis limit in a vacuum, with ωB97M-V's solvation energy added: Hartree–Fock in quadruple zeta, MP2's correlation extrapolated from triple and quadruple zeta (both by PySCF), and Psi4's DLPNO-CCSD(T) less its local MP2 in triple zeta, with its normal cut-offs, but for a tight one on pairs and looser ones on triples. The bases are jun-cc-pV(n+d)Z for H, B to F and Al to Cl, cc-pwCVnZ for the d block, and aug-cc-pwCVnZ less its highest diffuse shell for the heavier p block, with core potentials from Cu on. The d block's outer cores and the heavier p block's d shells are correlated, and other cores are frozen. On 14 small reactions of ours, the local approximation was 0.014 eV (0.6% of their mean size) from canonical CCSD(T) on average, and at most 0.04 eV (3%), and bound every complex a little too weakly.", "charges_and_bond_orders": "Charges, Wiberg's bond orders (both in intrinsic atomic orbitals) and frontier levels are ωB97M-V's in SMD. Atoms are numbered by their lines in that point's own structure, and angles are in degrees.", "free_energies": "A free energy adds to each method's energy the zero-point and thermal terms of a rigid rotor and harmonic oscillator, with Grimme's free-rotor entropy for soft modes, at 1 mol/L. Each state is the lowest arrangement that was found for it, with no symmetry number or entropy of conformers, so values are for one bond. Changes of conformer and of hydrogen bonds, the moves of protons away from an intermediate's centre or within the reactants' and products' complexes, and a metal's uptake of water are all taken to be fast.", "barriers_and_rates": "The barrier is the largest rise in free energy along the path, from the separate reactants, their complex, or any intermediate that is reached before that rise's top. B3LYP-D4, with estimated thermal terms, judges which minima off the path are so reached. But where such a minimum seemed deep enough to raise the barrier, and its way in lay within about 30 kJ/mol of that top, ωB97M-V at 25 °C settles it for all methods. Every method's barrier is along the path that is lowest by ωB97M-V, which needn't be its own lowest. Rates are Eyring's, with no tunnelling or recrossing. The continuum is that of pure water at 25 °C at every temperature, which is a rough stand-in for a hot or concentrated bath, and its own entropy is counted in the energy. Bringing molecules together costs a gas's entropy here, so a barrier from the separate reactants probably grows too fast with temperature, by roughly 15 kJ/mol in 100 K, and these rates give no reliable activation energy."}, "known_errors": "These calculations missed their check against measurements, in every method. On 31 measured rates of molecules in water, ωB97M-V's barriers are 13 kJ/mol (17%) off on average, which is over a hundredfold in rate. It orders 49 of 53 clearly different pairs of molecules' rates rightly, but its differences are about as far off as the measured ones are large. Against 19 etch rates of Si, Ge and their compounds, each taken as one site's barrier, it's 27 kJ/mol (30%) off, and orders only 16 of 21 clear pairs rightly, so it doesn't predict selectivities. Its 22 activation energies are 30 kJ/mol (51%) too low on average. No molecule tested an oxidation, fluoride's attack on Si, or any bond of Si or Ge but Si–O, and nothing tested HfO₂, ZrO₂, a low-k film or any III–V compound but AlN. In our own tests, three new searches in place of the one, with an earlier and less thorough way of following them up, moved 102 barriers by 4 kJ/mol (6%) on average, 13 of them by over 10, and by at most 26. Converging and vibrating the structures again in a triple-zeta basis on every atom moved 21 smaller cases' barriers by 1.2 kJ/mol (1.4%) on average, and by at most 4. The forces leave out the grid's response. Adding it, on a finer grid, moved 34 structures' free energies by 0.3 kJ/mol on average (0.4% of a typical barrier), and by at most 3.", "separate_reactants": {"about": "The zero of every level is the cluster alone at 1 mol/L, and the etchant together with its waters at 1 mol/L, each in the continuum. That leaves out the coming together of Cl⁻ and H₃O⁺ from a dilute bath, whose free energy is +22 kJ/mol by ωB97M-V at 1 mol/L, from three waters round each.", "cluster": {"centre": "Ge2", "centre's_charge": 0.46, "centre's_neighbours": [{"atoms": "Ge2–O1", "group": "OH, which leaves", "length_ang": 1.853, "bond_order": 0.73, "charge": -0.89, "hydrogen_bonds_accepted": 0}, {"atoms": "Ge2–Ge3", "group": "GeH₃", "length_ang": 2.44, "bond_order": 0.97, "charge": 0.28, "angle_from_the_leaving_atom": 103}, {"atoms": "Ge2–Ge4", "group": "GeH₃", "length_ang": 2.448, "bond_order": 0.95, "charge": 0.26, "angle_from_the_leaving_atom": 108}, {"atoms": "Ge2–Ge5", "group": "GeH₃", "length_ang": 2.448, "bond_order": 0.95, "charge": 0.26, "angle_from_the_leaving_atom": 108}], "highest_filled_eV": -8.948, "lowest_empty_eV": 0.971}, "etchant_with_its_waters": {"molecules": "Cl⁻ + H₃O⁺ + 2 H₂O", "highest_filled_eV": -9.665}}, "mechanism": "direct: no adduct of the new group was found to lie on the path", "lowest_path_found": [{"point": "the reactants' complex", "molecules": "Ge₄H₁₁O⁺ + Cl⁻ + 3 H₂O", "free_energy_at_25_C_kJ_per_mol": {"ωB97M-V": 3.8, "PBE0-D3(BJ)": 2.9, "r²SCAN-D4": 9.3, "LC-ωPBE-D3(BJ)": 3.8, "ωB97M-V in C-PCM": 14.1}, "energy_without_thermal_terms_by_ωB97M-V_kJ_per_mol": -54.4, "centre": "Ge2", "centre's_charge": 0.4, "centre's_neighbours": [{"atoms": "Ge2–O5", "group": "OH₂, which leaves", "length_ang": 1.938, "bond_order": 0.58, "charge": -0.69, "hydrogen_bonds_accepted": 0}, {"atoms": "Ge2–Ge1", "group": "GeH₃", "length_ang": 2.441, "bond_order": 0.97, "charge": 0.31, "angle_from_the_leaving_atom": 100}, {"atoms": "Ge2–Ge3", "group": "GeH₃", "length_ang": 2.441, "bond_order": 0.97, "charge": 0.31, "angle_from_the_leaving_atom": 100}, {"atoms": "Ge2–Ge4", "group": "GeH₃", "length_ang": 2.446, "bond_order": 0.96, "charge": 0.29, "angle_from_the_leaving_atom": 105}]}, {"point": "saddle 1", "what": "Between the two ends of its descents, Ge2–Cl6 forms, Ge2–O5 breaks, H21 moves from O9 to O5 and H25 moves from O8 to O9.", "unstable_mode_per_cm": "531i", "that_mode_mostly_changes": ["O9–H25", "O8–H25"], "free_energy_at_25_C_kJ_per_mol": {"ωB97M-V": 24.0, "PBE0-D3(BJ)": 28.6, "r²SCAN-D4": 28.0, "LC-ωPBE-D3(BJ)": 24.2, "ωB97M-V in C-PCM": 29.5}, "energy_without_thermal_terms_by_ωB97M-V_kJ_per_mol": -30.6, "centre": "Ge2", "centre's_charge": 0.39, "centre's_neighbours": [{"atoms": "Ge2–O5", "group": "OH, which leaves", "length_ang": 1.923, "bond_order": 0.6, "charge": -0.85, "hydrogen_bonds_accepted": 1}, {"atoms": "Ge2–Ge1", "group": "GeH₃", "length_ang": 2.441, "bond_order": 0.97, "charge": 0.29, "angle_from_the_leaving_atom": 96}, {"atoms": "Ge2–Ge3", "group": "GeH₃", "length_ang": 2.446, "bond_order": 0.96, "charge": 0.27, "angle_from_the_leaving_atom": 99}, {"atoms": "Ge2–Ge4", "group": "GeH₃", "length_ang": 2.446, "bond_order": 0.96, "charge": 0.28, "angle_from_the_leaving_atom": 105}, {"atoms": "Ge2–Cl6", "group": "Cl", "length_ang": 3.077, "bond_order": 0.13, "charge": -0.77, "hydrogen_bonds_accepted": 1, "angle_from_the_leaving_atom": 170}], "other_changing_bonds": [{"atoms": "O5–H21", "length_ang": 1.57, "bond_order": 0.18}, {"atoms": "O8–H25", "length_ang": 1.172, "bond_order": 0.45}, {"atoms": "O9–H21", "length_ang": 1.023, "bond_order": 0.66}, {"atoms": "O9–H25", "length_ang": 1.251, "bond_order": 0.38}]}, {"point": "the products' complex", "molecules": "Ge₄H₉Cl + 4 H₂O", "free_energy_at_25_C_kJ_per_mol": {"ωB97M-V": -17.2, "PBE0-D3(BJ)": -10.4, "r²SCAN-D4": -3.2, "LC-ωPBE-D3(BJ)": -13.8, "ωB97M-V in C-PCM": -18.1}, "energy_without_thermal_terms_by_ωB97M-V_kJ_per_mol": -73.0, "centre": "Ge2", "centre's_charge": 0.24, "centre's_neighbours": [{"atoms": "Ge2–O5", "group": "OH₂, which leaves", "length_ang": 4.575, "bond_order": 0, "charge": -0.79, "hydrogen_bonds_accepted": 1}, {"atoms": "Ge2–Ge1", "group": "GeH₃", "length_ang": 2.445, "bond_order": 0.96, "charge": 0.3}, {"atoms": "Ge2–Ge3", "group": "GeH₃", "length_ang": 2.443, "bond_order": 0.96, "charge": 0.3}, {"atoms": "Ge2–Ge4", "group": "GeH₃", "length_ang": 2.448, "bond_order": 0.96, "charge": 0.3}, {"atoms": "Ge2–Cl6", "group": "Cl", "length_ang": 2.306, "bond_order": 0.72, "charge": -0.47, "hydrogen_bonds_accepted": 0}]}], "barrier": {"at_25_C_kJ_per_mol": {"ωB97M-V": 24.0, "PBE0-D3(BJ)": 28.6, "r²SCAN-D4": 28.0, "LC-ωPBE-D3(BJ)": 24.2, "ωB97M-V in C-PCM": 29.5}, "range_over_the_methods_kJ_per_mol": 5.5, "that_range_as_percent_of_ωB97M-V's_barrier": 23, "by_ωB97M-V_it_runs": "from the separate reactants to saddle 1", "its_parts_by_ωB97M-V_kJ_per_mol": {"energy_in_a_vacuum": -45.1, "the_continuum": 14.5, "zero_point_energy": 0.1, "thermal_enthalpy": 0.9, "minus_T_times_entropy": 53.6}, "the_same_rise_by_the_structures'_B3LYP-D4_kJ_per_mol": 30.9}, "rates": [{"celsius": 25, "barrier_by_ωB97M-V_kJ_per_mol": 24.0, "log10_of_the_rate_per_second_with_1_mol_per_L_of_etchant_with_its_parts_together": {"ωB97M-V": 8.6, "PBE0-D3(BJ)": 7.8, "r²SCAN-D4": 7.9, "LC-ωPBE-D3(BJ)": 8.6, "ωB97M-V in C-PCM": 7.6}}, {"celsius": 80, "barrier_by_ωB97M-V_kJ_per_mol": 34.3, "log10_of_the_rate_per_second_with_1_mol_per_L_of_etchant_with_its_parts_together": {"ωB97M-V": 7.8, "PBE0-D3(BJ)": 7.1, "r²SCAN-D4": 7.2, "LC-ωPBE-D3(BJ)": 7.8, "ωB97M-V in C-PCM": 7.0}}], "other_minima": [{"point": "intermediate 1", "what": "an adduct", "molecules": "Ge₄H₁₁OCl + 3 H₂O", "free_energy_at_25_C_kJ_per_mol": {"ωB97M-V": -12.3, "PBE0-D3(BJ)": -2.3, "r²SCAN-D4": 2.5, "LC-ωPBE-D3(BJ)": -5.2, "ωB97M-V in C-PCM": -17.8}, "energy_without_thermal_terms_by_ωB97M-V_kJ_per_mol": -65.2, "centre": "Ge2", "centre's_charge": 0.27, "centre's_neighbours": [{"atoms": "Ge2–O5", "group": "OH₂, which leaves", "length_ang": 2.42, "bond_order": 0.2, "charge": -0.76, "hydrogen_bonds_accepted": 0}, {"atoms": "Ge2–Ge1", "group": "GeH₃", "length_ang": 2.438, "bond_order": 0.97, "charge": 0.31, "angle_from_the_leaving_atom": 86}, {"atoms": "Ge2–Ge3", "group": "GeH₃", "length_ang": 2.44, "bond_order": 0.97, "charge": 0.3, "angle_from_the_leaving_atom": 90}, {"atoms": "Ge2–Ge4", "group": "GeH₃", "length_ang": 2.438, "bond_order": 0.97, "charge": 0.31, "angle_from_the_leaving_atom": 86}, {"atoms": "Ge2–Cl6", "group": "Cl", "length_ang": 2.43, "bond_order": 0.55, "charge": -0.56, "hydrogen_bonds_accepted": 0, "angle_from_the_leaving_atom": 178}]}, {"point": "intermediate 2", "what": "an adduct", "molecules": "Ge₄H₁₃O₂⁺ + Cl⁻ + 2 H₂O", "free_energy_at_25_C_kJ_per_mol": {"ωB97M-V": 10.6, "PBE0-D3(BJ)": 24.3, "r²SCAN-D4": 26.3, "LC-ωPBE-D3(BJ)": 17.6, "ωB97M-V in C-PCM": 8.2}, "energy_without_thermal_terms_by_ωB97M-V_kJ_per_mol": -52.9, "centre": "Ge2", "centre's_charge": 0.37, "centre's_neighbours": [{"atoms": "Ge2–O5", "group": "OH₂, which leaves", "length_ang": 2.241, "bond_order": 0.3, "charge": -0.71, "hydrogen_bonds_accepted": 0}, {"atoms": "Ge2–Ge1", "group": "GeH₃", "length_ang": 2.447, "bond_order": 0.96, "charge": 0.31, "angle_from_the_leaving_atom": 91}, {"atoms": "Ge2–Ge3", "group": "GeH₃", "length_ang": 2.443, "bond_order": 0.97, "charge": 0.3, "angle_from_the_leaving_atom": 91}, {"atoms": "Ge2–Ge4", "group": "GeH₃", "length_ang": 2.445, "bond_order": 0.96, "charge": 0.32, "angle_from_the_leaving_atom": 88}, {"atoms": "Ge2–O8", "group": "OH₂", "length_ang": 2.228, "bond_order": 0.31, "charge": -0.71, "hydrogen_bonds_accepted": 0, "angle_from_the_leaving_atom": 176}]}], "ways_into_side_wells": [{"from": "the reactants' complex", "to": "intermediate 1", "point": "saddle 2", "what": "Between the two ends of its descents, Ge2–Cl6 forms.", "unstable_mode_per_cm": "34i", "that_mode_mostly_changes": ["Ge2–Cl6"], "free_energy_at_25_C_kJ_per_mol": {"ωB97M-V": 24.1, "PBE0-D3(BJ)": 36.1, "r²SCAN-D4": 40.2, "LC-ωPBE-D3(BJ)": 31.3, "ωB97M-V in C-PCM": 24.6}, "energy_without_thermal_terms_by_ωB97M-V_kJ_per_mol": -36.7, "centre": "Ge2", "centre's_charge": 0.36, "centre's_neighbours": [{"atoms": "Ge2–O5", "group": "OH₂, which leaves", "length_ang": 2.012, "bond_order": 0.49, "charge": -0.69, "hydrogen_bonds_accepted": 0}, {"atoms": "Ge2–Ge1", "group": "GeH₃", "length_ang": 2.454, "bond_order": 0.97, "charge": 0.29, "angle_from_the_leaving_atom": 100}, {"atoms": "Ge2–Ge3", "group": "GeH₃", "length_ang": 2.445, "bond_order": 0.96, "charge": 0.31, "angle_from_the_leaving_atom": 98}, {"atoms": "Ge2–Ge4", "group": "GeH₃", "length_ang": 2.442, "bond_order": 0.97, "charge": 0.33, "angle_from_the_leaving_atom": 95}, {"atoms": "Ge2–Cl6", "group": "Cl", "length_ang": 3.234, "bond_order": 0.1, "charge": -0.8, "hydrogen_bonds_accepted": 1, "angle_from_the_leaving_atom": 147}]}, {"from": "the reactants' complex", "to": "intermediate 2", "point": "held point 1", "what": "No lower saddle was found for this part, in which Ge2–O8 forms. In its place this is the structure relaxed with Ge2–O8 held apart, from which DFT falls to the bonded side when it's let go.", "force_left_on_that_bond_eV_per_ang": 0.07, "free_energy_at_25_C_kJ_per_mol": {"ωB97M-V": 21.9, "PBE0-D3(BJ)": 31.6, "r²SCAN-D4": 35.8, "LC-ωPBE-D3(BJ)": 25.0, "ωB97M-V in C-PCM": 32.3}, "energy_without_thermal_terms_by_ωB97M-V_kJ_per_mol": -35.3, "centre": "Ge2", "centre's_charge": 0.38, "centre's_neighbours": [{"atoms": "Ge2–O5", "group": "OH₂, which leaves", "length_ang": 1.991, "bond_order": 0.53, "charge": -0.67, "hydrogen_bonds_accepted": 0}, {"atoms": "Ge2–Ge1", "group": "GeH₃", "length_ang": 2.447, "bond_order": 0.97, "charge": 0.32, "angle_from_the_leaving_atom": 96}, {"atoms": "Ge2–Ge3", "group": "GeH₃", "length_ang": 2.449, "bond_order": 0.97, "charge": 0.3, "angle_from_the_leaving_atom": 100}, {"atoms": "Ge2–Ge4", "group": "GeH₃", "length_ang": 2.448, "bond_order": 0.96, "charge": 0.31, "angle_from_the_leaving_atom": 99}, {"atoms": "Ge2–O8", "group": "OH₂", "length_ang": 3.458, "bond_order": 0, "charge": -0.83, "hydrogen_bonds_accepted": 0, "angle_from_the_leaving_atom": 173}]}], "net_reaction": {"about": "That bond's reaction with the neutral reagent, between separate molecules in the continuum with no explicit water, each at 1 mol/L but for water, which is pure. Against eight measured equilibria, ωB97M-V's net reactions are 28 kJ/mol (109%) too favourable for the four in which HF replaces a borate's OH, and 6 (47%) off on average for the rest.", "smiles": "Cl + [OH][Ge]([GeH3])([GeH3])[GeH3] >> O + [Cl][Ge]([GeH3])([GeH3])[GeH3]", "free_energy_at_25_C_kJ_per_mol": {"ωB97M-V": -61.2, "PBE0-D3(BJ)": -65.1, "r²SCAN-D4": -58.6, "LC-ωPBE-D3(BJ)": -59.4, "CCSD(T)": -62.7, "ωB97M-V in C-PCM": -55.2}, "energy_without_thermal_terms_by_ωB97M-V_kJ_per_mol": -77.3}, "other_saddles_or_held_points": {"about": "These are the structures' own B3LYP-D4 energies, with no thermal terms, above the reactants' complex. None is on the paths above.", "list": [{"between": ["intermediate 2", "a side reaction's product"], "is_a_saddle": false, "energy_kJ_per_mol": 33.4, "changing_bonds_ang": ["Ge–O 3.46"]}]}, "starts_in_the_search": 10997, "doubts": ["Some of these results are doubtful; see the notes after them."], "series": ["Ge–OH, with H or GeH₃ on the centre, in which what changes is the number of GeH₃ groups on the centre", "Ge(GeH₃)₃–OH with each etchant"], "structures_ang": {"the separate cluster": ["O 1.808 0.984 -0.810", "Ge 0.306 0.133 -0.140", "Ge 0.783 -2.222 -0.567", "Ge 0.159 0.662 2.246", "Ge -1.631 0.958 -1.389", "H 1.740 1.945 -0.694", "H 2.061 -2.662 0.175", "H -0.398 -3.080 -0.070", "H 0.976 -2.472 -2.077", "H 1.419 0.174 2.992", "H 0.029 2.186 2.452", "H -1.077 -0.023 2.864", "H -1.779 2.484 -1.209", "H -2.918 0.277 -0.878", "H -1.479 0.656 -2.895"], "the reactants' complex": ["Ge -2.359 1.380 1.992", "Ge -0.950 1.038 0.027", "Ge -0.343 2.990 -1.306", "Ge -1.464 -0.975 -1.265", "O 0.747 0.653 0.878", "Cl 1.655 -3.822 1.076", "O 0.546 -1.332 2.483", "O 2.560 0.285 -0.878", "O 2.192 -2.293 -1.570", "H -3.791 1.695 1.526", "H -2.360 0.091 2.836", "H -1.813 2.549 2.831", "H -1.561 3.413 -2.147", "H 0.823 2.609 -2.239", "H 0.086 4.149 -0.388", "H -1.300 -2.221 -0.376", "H -0.531 -1.085 -2.486", "H -2.923 -0.880 -1.751", "H 0.699 -0.153 1.514", "H 2.005 -2.793 -0.734", "H 0.867 -2.164 2.041", "H -0.404 -1.468 2.632", "H 2.305 0.838 -1.635", "H 1.504 0.495 0.196", "H 2.441 -0.657 -1.183", "H 1.366 -2.343 -2.076"], "saddle 1": ["Ge -0.311 0.103 2.254", "Ge -0.285 -1.081 0.119", "Ge -0.228 -0.180 -2.154", "Ge -1.612 -3.134 0.211", "O 1.541 -1.670 0.257", "Cl -3.021 0.323 0.051", "O -1.123 2.807 -0.184", "O 1.417 2.496 0.293", "O 2.763 0.558 -0.241", "H 1.102 0.002 2.881", "H -1.296 -0.634 3.186", "H -0.707 1.584 2.198", "H 0.993 -0.829 -2.854", "H -0.066 1.345 -2.253", "H -1.493 -0.599 -2.930", "H -0.686 -4.372 0.265", "H -2.512 -3.265 -1.035", "H -2.512 -3.154 1.464", "H 1.755 -2.320 -0.432", "H 2.966 0.568 -1.191", "H 2.333 -0.350 -0.048", "H -1.715 2.016 -0.104", "H 1.501 2.653 1.249", "H 0.420 2.514 0.081", "H 2.007 1.521 0.022", "H -1.229 3.098 -1.104"], "the products' complex": ["Ge 0.354 -2.755 -1.092", "Ge 1.443 -0.574 -1.275", "Ge 3.227 -0.089 0.322", "Ge -0.058 1.291 -1.788", "O -2.562 -1.004 0.894", "Cl 2.605 -0.773 -3.257", "O 0.089 -0.414 1.194", "O -3.103 1.664 1.314", "O -0.447 2.168 1.846", "H 0.573 -3.346 0.314", "H -1.160 -2.603 -1.341", "H 0.937 -3.723 -2.143", "H 3.287 -1.193 1.397", "H 4.587 -0.016 -0.402", "H 2.950 1.262 1.011", "H -0.112 1.489 -3.316", "H 0.459 2.590 -1.137", "H -1.478 1.002 -1.269", "H -1.584 -0.892 0.989", "H -2.683 -1.341 -0.007", "H -0.005 0.530 1.484", "H 0.562 -0.866 1.909", "H -3.384 2.082 0.485", "H -3.000 0.705 1.094", "H -0.086 2.719 1.134", "H -1.412 2.088 1.640"], "intermediate 1": ["Ge -0.460 2.346 -2.265", "Ge -1.124 0.182 -1.361", "Ge 0.436 -1.692 -1.464", "Ge -3.158 -0.036 -0.034", "O -0.082 0.909 0.698", "Cl -2.241 -0.492 -3.411", "O 2.782 -0.956 2.218", "O 0.004 -1.347 2.320", "O 2.636 1.107 0.402", "H 0.401 2.116 -3.523", "H 0.343 3.179 -1.248", "H -1.725 3.129 -2.673", "H 1.467 -1.681 -0.323", "H -0.372 -3.005 -1.398", "H 1.178 -1.644 -2.815", "H -4.243 0.889 -0.621", "H -2.933 0.328 1.447", "H -3.655 -1.493 -0.125", "H -0.115 0.146 1.317", "H 2.799 0.405 1.080", "H 3.105 -0.722 3.101", "H 1.822 -1.140 2.337", "H -0.461 -1.370 3.171", "H -0.301 -2.135 1.843", "H 3.013 1.916 0.778", "H 0.884 1.061 0.549"], "intermediate 2": ["Ge 1.278 0.572 -1.741", "Ge -0.132 0.728 0.253", "Ge -0.497 3.014 1.037", "Ge -1.204 -1.023 1.581", "O 1.655 0.527 1.592", "Cl 0.530 -3.012 -1.083", "O -1.954 -1.515 -2.247", "O -1.976 0.817 -0.994", "O 2.588 -1.877 0.977", "H 0.520 -0.049 -2.923", "H 2.577 -0.200 -1.461", "H 1.649 2.028 -2.113", "H 0.861 3.678 1.340", "H -1.219 3.825 -0.058", "H -1.356 3.025 2.316", "H -0.168 -1.968 2.206", "H -2.226 -1.813 0.750", "H -1.954 -0.294 2.720", "H 2.070 -0.368 1.404", "H -1.172 -1.996 -1.872", "H -1.954 1.534 -1.649", "H -2.719 -2.055 -1.998", "H -2.026 -0.042 -1.516", "H 2.343 1.188 1.410", "H 2.555 -2.477 1.738", "H 1.931 -2.247 0.333"], "saddle 2": ["Ge -1.720 -2.596 -0.460", "Ge -0.070 -0.788 -0.274", "Ge 0.356 -0.327 2.089", "Ge 1.219 -0.607 -2.339", "O -1.235 0.807 -0.657", "Cl 2.900 -1.878 0.397", "O 3.055 1.331 0.240", "O 0.621 2.616 -0.210", "O -3.350 0.854 0.880", "H -2.792 -2.462 0.639", "H -2.405 -2.556 -1.841", "H -1.003 -3.950 -0.296", "H 0.485 -1.669 2.830", "H 1.570 0.563 2.377", "H -0.916 0.389 2.610", "H 1.612 -2.025 -2.787", "H 0.241 -0.017 -3.385", "H 2.457 0.293 -2.253", "H -2.043 0.878 -0.055", "H 3.012 0.347 0.295", "H 1.465 2.127 -0.039", "H 3.583 1.502 -0.556", "H 0.472 3.145 0.589", "H -0.637 1.602 -0.484", "H -3.057 0.716 1.796", "H -3.819 1.704 0.894"], "held point 1": ["Ge 1.461 0.965 -1.219", "Ge 0.547 -0.157 0.755", "Ge 2.272 -0.819 2.361", "Ge -1.470 -1.537 0.891", "O -0.142 1.484 1.647", "Cl -0.824 -1.545 -2.730", "O -1.911 2.507 0.184", "O 1.574 -2.847 -1.159", "O -2.487 0.988 -1.966", "H 0.376 1.606 -2.091", "H 2.312 -0.024 -2.030", "H 2.381 2.072 -0.657", "H 3.319 0.303 2.497", "H 2.955 -2.104 1.860", "H 1.625 -1.086 3.734", "H -1.188 -2.973 0.432", "H -1.825 -1.552 2.397", "H -2.642 -0.923 0.115", "H -0.511 1.327 2.534", "H -1.929 0.197 -2.173", "H -0.890 1.935 1.065", "H -2.080 1.930 -0.614", "H 0.829 -2.429 -1.652", "H 2.298 -2.209 -1.247", "H -2.442 1.535 -2.766", "H -1.605 3.357 -0.170"]}, "notes_on_the_results": {"doubts": ["By ωB97M-V, the way into intermediate 1 is within 4 kJ/mol of the highest top still to be crossed, so it's uncertain whether that minimum is reached. With it the barrier is 36 kJ/mol."]}, "run_times": ["search by a learned potential (OrbMol-v2) plus a model of solvation (26 atoms): 872 s on 32 vCPUs (AMD EPYC).", "convergence of saddles, with the descents to their ends, by B3LYP-D4 in C-PCM water, in PySCF, 9 runs (26 atoms): 107 to 1,712 s each on 16 vCPUs (AMD EPYC, Intel Xeon).", "relaxation of the lowest candidates by B3LYP-D4 in C-PCM water, in PySCF, 4 runs (26 atoms): 515 to 662 s each on 16 vCPUs (AMD EPYC).", "vibrations by B3LYP-D4 in C-PCM water, in PySCF, 7 runs (26 atoms): 793 to 1,376 s each on 32 vCPUs (AMD EPYC, Intel Xeon).", "def2-TZVPD single points in PySCF, in four functionals in SMD water, and in ωB97M-V also in C-PCM and a vacuum, 9 runs (26 atoms): 601 to 781 s each on 8 vCPUs (AMD EPYC, Intel Xeon).", "search by a learned potential (OrbMol-v2) plus a model of solvation, 5 runs (11 to 15 atoms): 23 to 195 s each on 16 vCPUs (AMD EPYC, Intel Xeon).", "relaxation of the lowest candidates by B3LYP-D4 in C-PCM water, in PySCF, 2 runs (14 to 15 atoms): 72 to 80 s each on 8 vCPUs (AMD EPYC, Intel Xeon).", "vibrations by B3LYP-D4 in C-PCM water, in PySCF, 2 runs (14 to 15 atoms): 257 to 276 s each on 16 vCPUs (AMD EPYC).", "relaxation of the lowest candidates by B3LYP-D4 in C-PCM water, in PySCF, 3 runs (2 to 11 atoms): 16 to 324 s each on 4 vCPUs (AMD EPYC).", "vibrations by B3LYP-D4 in C-PCM water, in PySCF, 3 runs (2 to 11 atoms): 7 to 170 s each on 4 vCPUs (AMD EPYC).", "search by a learned potential (OrbMol-v2) plus a model of solvation, 2 runs (2 to 3 atoms): 9 to 10 s each on 4 vCPUs (AMD EPYC).", "def2-TZVPD single points in PySCF, in four functionals in SMD water, and in ωB97M-V also in C-PCM and a vacuum, 5 runs (2 to 15 atoms): 9 to 275 s each on 4 vCPUs (AMD EPYC)."]}